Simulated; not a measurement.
{"formula": "SrZn6Ga4", "space_group": "P-6m2", "property": "Bader charges", "method": {"name": "r²SCAN, with Bader's analysis of the density", "program": "our DFT code", "known_error": "In our tests on over 100 crystals, our DFT code's and VASP's mean charges of an element differed by 0.01 e in the median, and by about 0.3 e at most, in perchlorates, where our DFT code's match a calculation with all the electrons."}, "notes": ["Sites are numbered by element in the order of the structure's list, and are given only where an element's atoms differ by 0.05 e or more.", "A Bader charge is not an oxidation state: in a salt it's usually smaller, and in an alloy it also counts how the atoms share the space.", "Our own script averages the atoms' charges, and gives any maximum of the density on a bond between two like atoms of a non-metal or metalloid to those atoms.", "Electrons between the atoms, as in an electride, count as an atom's unless the density has a maximum there."], "values": {"mean_charges_e": {"Sr": 1.37, "Zn": 0.01, "Ga": -0.36}, "charges_of_unlike_sites_e": {"Zn1": 0.04, "Zn2": -0.02, "Ga1": -0.42, "Ga2": -0.34}, "mean_basin_volumes_Å3": {"Sr": 19.1, "Zn": 16.4, "Ga": 19.1}}, "structure": {"cell": {"a": 7.32, "c": 4.178}, "sites": [["Sr", "1a", 0, 0, 0], ["Zn", "3j", 0.536, 0.464, 0], ["Zn", "3k", 0.2053, 0.7947, 0.5], ["Ga", "1c", "1/3", "2/3", 0], ["Ga", "3k", 0.7973, 0.2027, 0.5]], "relaxed_in": "r²SCAN", "starting_structure": "a calculated one from the Alexandria database"}, "ground_state": {"method": "r²SCAN", "program": "our DFT code", "energy_above_hull_meV_per_atom": 97, "magnetic_order": "none"}, "run_times": {"this_property": ["Our DFT code, r²SCAN single point with Bader charges (11 atoms, 588 k-points): 37 s on 4 vCPUs (AMD EPYC)."]}}